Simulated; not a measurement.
{"formula": "PbBiF5", "space_group": "P1", "property": "refractive index and optical absorption", "method": {"name": "r²SCAN by independent particles, moved to HSE06's gap, without excitons, local fields, phonons or spin–orbit coupling", "program": "dft", "known_error": "In our tests on 54 crystals with direct gaps over 1.2 eV, it missed the refractive index measured below the gap by 3% on average, while Abbe numbers were about a quarter too high, and absorption near the edge was often only half the measured."}, "notes": ["If p, d or f levels of Pb and Bi form a band edge, spin–orbit coupling mixes them, which can brighten a weak or forbidden transition, though not one that parity forbids, and can shrink the spread between polarisations.", "The onsets share the error of HSE06's gap. In our tests on ten halides of Tl or Pb, HSE06 without spin–orbit coupling missed the measured gap by 0.3 eV on average, either way.", "In our tests on five halides of Tl or Pb, HSE06's gap with the coupling was 0.4 to 1.0 eV narrower than the measured one.", "Coordinates of k are in the reciprocal axes of the conventional cell.", "The remaining notes are on the crystal's structure and ground state.", "Without spin–orbit coupling, the gap in r²SCAN of a compound of Pb, Bi or Po can be far wider than the real one, as it is in PbTe and Bi₂Te₃.", "With spin–orbit coupling a gap in r²SCAN is usually too narrow, so it needn't be nearer the real one than the gap without."], "caution": "Some of these results are doubtful; see the notes after them.", "structure": {"cell": {"a": 4.085, "b": 4.306, "c": 7.076, "alpha": 91.45, "beta": 105.4, "gamma": 118.37}, "sites": [["Pb", "1a", 0, 0, 0], ["Bi", "1a", 0.89, 0.365, 0.5252], ["F", "1a", 0.262, 0.0734, 0.3624], ["F", "1a", 0.2951, 0.603, 0.9115], ["F", "1a", 0.5525, 0.2058, 0.737], ["F", "1a", 0.6951, 0.7739, 0.5406], ["F", "1a", 0.7882, 0.3339, 0.1829]], "relaxed_in": "r²SCAN", "starting_structure": "a calculated one from the Materials Project"}, "values": {"refractive_index_at_long_wavelengths": 1.83, "electronic_permittivity": 3.35, "refractive_index_at_589_nm": 1.86, "refractive_index_at_589_nm_by_polarisation": {"at 60° from a": 1.85, "at 27° from b": 1.86, "at 4° from c": 1.88}, "birefringence_at_long_wavelengths": 0.028, "birefringence_at_589_nm": 0.031, "abbe_number": 39, "onset_of_direct_absorption_at_1_per_μm_eV": 5.97, "onset_above_band_gap_eV": 0.23, "onset_of_direct_absorption_at_10_per_μm_eV": 6.39, "direct_absorption_at_589_nm_per_μm": 0, "efficiency_of_an_ideal_solar_cell_0.5_μm_thick_by_direct_absorption_percent": 0.0}, "ground_state": {"method": "r²SCAN", "program": "dft", "energy_above_hull_meV_per_atom": 53, "magnetic_order": "none"}, "notes_on_the_results": {"notes": ["Every transition is moved up by 0.82 eV, which makes the least direct gap 5.83 eV, as in HSE06. The band gap in HSE06 is 5.74 eV, and without phonons nothing is absorbed between the two.", "The transition across r²SCAN's least direct gap, at the zone-boundary point k = (0, 0.5, −0.5), is weak: its Kane energy 2|p|²/m is 0.14 eV, as a mean over polarisations. The first transition at that point whose mean Kane energy is 1 eV or more lies 0.34 eV higher.", "Some polarisation reaches 1 per μm at 5.85 eV, and at 6.15 eV all of them do, a spread of 0.30 eV. The first polarisation lies at 18° from c and the last at 59° from a, 71° apart.", "Up to 13 eV, the mean ε₂, smoothed by 0.1 eV, has peaks of 4.6 at 7.0 eV and 5.5 at 9.4 eV.", "Spin–orbit coupling, which is left out, narrows the least direct gap by 0.77 eV, and may move the onsets by as much."]}, "run_times": {"this_property": ["HSE06 single point with band energies (7 atoms, 60 k-points, bands at 10 k-points): 17 s on 16 vCPUs (Intel Xeon).", "r²SCAN single point with independent-particle optics (7 atoms, 168 k-points, 55 bands, k·p interpolation between the k-points): 73 s on 4 vCPUs (Intel Xeon).", "r²SCAN single point with independent-particle optics (7 atoms, 168 k-points, 1 k-point for the optics, 15 empty bands): 43 s on 4 vCPUs (Intel Xeon).", "Together these used 12 vCPU-minutes."]}}